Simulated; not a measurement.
{"formula": "Cs2MnSnS4", "space_group": "Fddd", "property": "magnetic ground state among collinear orders", "method": {"name": "r²SCAN+rVV10", "program": "dft", "known_error": "On insulators without a U in our tests, it told rightly whether a magnet has a net moment or is an antiferromagnet in 124 of 135, missed measured ordered moments by 0.4 μB on average, and gave an order to 9 of 22 that really have none. Its competing phases and elements may have used any of our builds. Put on one zero, their energies agreed within 0.13 meV per atom in nine of ten, but about one magnetic run in fifty ended in another state."}, "notes": ["The moments are spins alone, and a site's is that within a sphere whose radius is about 0.4 of its atom's shortest bond.", "The values with spin–orbit coupling rest on a further run, with no atom moved and the spins started along c. All the others leave it out.", "Without a U, the gap in r²SCAN+rVV10 of a compound with moments on an open d shell can be several times too narrow."], "caution": "Some of these results are doubtful; see the notes after them.", "structure": {"origin_choice": 2, "cell": {"a": 6.132, "b": 13.853, "c": 24.158}, "sites": [["Cs", "16g", 0.125, 0.125, 0.4457], ["Mn", "8a", 0.125, 0.125, 0.125], ["Sn", "8b", 0.125, 0.125, 0.625], ["S", "32h", 0.1197, 0.2791, 0.9295]], "relaxed_in": "r²SCAN+rVV10", "starting_structure": "a calculated one from the Alexandria database"}, "values": {"magnetic_order": "antiferromagnetic", "kind_of_order_is_decided_in_this_method": true, "net_moment_μB_per_formula_unit": 0.0, "site_moments_μB": {"Mn": [4.19, -4.19], "S": [0.04, -0.04]}, "with_spin_orbit": {"sizes_of_spin_moments_μB": {"Mn": 4.19}}, "without_it_on_the_same_k_points": {"sizes_of_spin_moments_μB": {"Mn": 4.19}}, "list_of_orders": [{"order": "the ground state's order (spins opposed in all of the Mn–Mn pairs at 6.13 Å and 1/4 at 7.13 Å)", "energy_meV_per_magnetic_atom": -3.7}, {"order": "spins opposed in all of the Mn–Mn pairs at 6.13 Å and 3/4 at 7.13 Å", "energy_meV_per_magnetic_atom": -3.5}, {"order": "spins opposed in none of the Mn–Mn pairs at 6.13 Å and half at 7.13 Å", "energy_meV_per_magnetic_atom": -0.6}, {"order": "parallel spins", "energy_meV_per_magnetic_atom": 0}]}, "ground_state": {"method": "r²SCAN+rVV10", "program": "dft", "energy_above_hull_meV_per_atom": 18}, "notes_on_the_results": {"notes": ["By their coarse meshes of k-points, the list's energies can be several meV off.", "Spins are opposed in all of the Mn–Mn pairs at 6.13 Å and in 1/4 at 7.13 Å. The spins form (111) layers 1.4 to 4.1 Å apart, two up and two down. With its spins parallel, the net moment is 5.00 μB per formula unit, which counts the spin outside the spheres too.", "This is the lowest state found from five collinear starts. The list's distances and energies, per Mn, are from rougher runs with fewer k-points, on the structure relaxed from parallel spins. With the full k-points, and relaxed only where that promised a gain, this state lies 3.7 meV per Mn below parallel spins. Relaxing this order promised next to no gain, so its structure is the one to which the parallel start relaxed. The list leaves out further states, from +0.2 up."]}}